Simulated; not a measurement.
{"formula": "CrRu5Si4", "space_group": "P4/mmm", "property": "magnetocrystalline anisotropy and orbital moments", "method": {"name": "r²SCAN with spin–orbit coupling, in the projected form, by second variation, summed by tetrahedra", "program": "dft", "known_error": "On 20 ferromagnetic metals in our tests, given their measured structures and orders, it had the measured easy direction for 16 and the anisotropy constant within a factor of two for 10, but another order can reverse its sign. r²SCAN has no unique form for spins that can tilt. On 60 random magnets with small cells, in the DFT code but with smearing, older PAW data and coarser k-meshes, the spin–orbit part in its multicollinear form, which we trust less, differed from the projected form's by a median of 21%, and had the other sign for 6. In the projected form, second variation came within 10% of self-consistent runs for 56 of the 58 of those that had both."}, "notes": ["These values belong to the calculated collinear order, which may well not be the real one, and another order would have others.", "In the calculated order, spins are opposed in all of the Cr–Cr pairs at 2.91 Å and in none at 4.11 Å. The real crystal's pattern can be another.", "The anisotropy is for 0 K, and includes the dipolar energy. We haven't tested the orbital moments against measurements.", "The remaining notes are on the crystal's structure and ground state.", "r²SCAN puts the magnetic metals Cr, Fe and Co too low in energy beside many of their compounds, so one that has been made can seem unstable, most of all where that element is among its competing phases.", "r²SCAN can give a metal moments that are too large, or that the real one lacks, and can choose the wrong order."], "values": {"anisotropy_constant_MJ_per_m3": 0.27, "anisotropy_energy_meV_per_magnetic_atom": 0.22, "easy_axis": "c", "direction_is_clear_of_the_k_point_error": true, "orbital_moments_μB": {"spins along c": {"Cr": -0.002}, "spins along a": {"Cr": -0.009}}}, "structure": {"cell": {"a": 2.905, "c": 14.9}, "sites": [["Cr", "1a", 0, 0, 0], ["Ru", "1d", 0.5, 0.5, 0.5], ["Ru", "2h", 0.5, 0.5, 0.1131], ["Ru", "2h", 0.5, 0.5, 0.3056], ["Si", "2g", 0, 0, 0.2025], ["Si", "2g", 0, 0, 0.4013]], "relaxed_in": "r²SCAN", "starting_structure": "a calculated one from the Alexandria database"}, "ground_state": {"method": "r²SCAN", "program": "dft", "energy_above_hull_meV_per_atom": 58, "magnetic_order": "antiferromagnetic"}, "notes_on_the_results": {"notes": ["Spin–orbit coupling is added to the collinear state by second variation. In r²SCAN the spin moments within atomic spheres are Cr ±2.73 μB.", "The easy axis is c. Spins at right angles to it, along a, cost 0.215 meV per magnetic atom more, so K = 0.274 MJ/m³, to within about 0.031 from the k-points and how they are summed.", "In meV per magnetic atom, the energy along a less that along c is made of +0.179 from spin–orbit coupling in second variation with smearing, +0.000 from removing the smearing and +0.036 from the dipolar fields between the atoms (without a sample's shape). Half the change in each element's spin–orbit energy is Cr +0.071, Ru +0.108, Si −0.003. That splits what two elements cause together equally between them, and would add up to the first part if second order were exact.", "Orbital moments are means over a site's atoms, projected on orthogonalised (Löwdin) atomic orbitals, in second variation, and positive where parallel to the atom's spin.", "The dipolar part is summed over the spin density of the run without spin–orbit coupling. It leaves out each atom's field on itself, taking an atom to be all the points that lie nearest to it.", "In its projected form, r²SCAN sees the spin density only along the direction that is being tested, so a tilt of the spins away from that direction has no exchange field.", "The finest k-mesh has 1,944 points. The directions' energies are summed on it by tetrahedra, which have no smearing but converge more slowly with the k-mesh. The density, the spin and orbital moments and the elements' shares have a Gaussian smearing of 0.1 eV. The PAW data and the cutoff, of 528 eV, are the defaults of the DFT code."]}, "run_times": {"this_property": ["r²SCAN single point (20 atoms, 243 k-points, spin-polarised): 27 s on 8 vCPUs (Intel Xeon).", "NumPy and SciPy, dipolar sum over the spin density: 8 s on 8 vCPUs (Intel Xeon).", "r²SCAN single point with force-theorem magnetic anisotropy, continued from the converged state (20 atoms, 243 k-points, 1,944-point k-mesh for the non-self-consistent bands, spin-polarised): 4.0 min on 8 vCPUs (Intel Xeon).", "Together these used 37 vCPU-minutes."]}}